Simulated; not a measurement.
{"material": "amorphous Al₀.₅Ti₀.₅O₁.₅N₀.₁₇ on monolayer MoS₂", "family": "amorphous insulators on monolayer channels", "design": {"channel": "MoS2", "host": "Ti", "guest": "Al", "share": 0.5, "nitrogen": 0.1}, "what": "one cell of amorphous Al₀.₅Ti₀.₅O₁.₅N₀.₁₇", "formula": "Al21Ti21N7O63", "method": "Quenched from the melt with the learned potential PET-MAD, which also gave the vibrations, and relaxed with its cell in r²SCAN (our DFT code). The gap with vibrations is from one snapshot, so its difference from the gap at rest is noisy. A gap is at Γ. It passes over one filled level for every 20 anions, and up to as many empty ones that are spread over fewer than ten atoms. The optical permittivity is from r²SCAN in VASP.", "check_against_measurements": {"summary": "This method failed its check, against 20 barriers for holes by photoemission on MoS₂ and WS₂ of one or more layers. A change of insulator was 1.31 eV off (root mean square), where 0.5 was allowed and predicting no change gives 1.28. The values were 1.0 eV off, and the worst, one each of TiO₂ and ZnO, 2.5 eV. Three changes of channel on silica were 0.95 eV off, against 0.57. Six conduction edges by internal photoemission were from 0.4 eV too low to 1.4 eV too high. These figures are from before hydrogen was tethered to the anions in the melt. The channel's gap, which the barrier for electrons subtracts, is unchecked, as are the density, the permittivity and the bonds.", "properties": {}}, "caveats": ["By our own rule, a cell is partly crystallised if its cations' strongest Bragg peak is over half a perfect crystal's. Glassy ones have 0.15 to 0.4 of it, and some lie between.", "The hybrid's gaps of these glasses can miss those of real films by about 2 eV either way. Silica's is 9.9 eV against a measured 8.9 (Afanas'ev and Stesmans, 2000)."], "quench_ps": 14.4, "partly_crystallised": false, "density_g_cm3": 3.284, "optical_permittivity_zz": 4.012, "gap_ev": {"r2scan": 3.309, "hse06": 4.448, "dielectric_dependent_pbe0": 5.21, "dielectric_dependent_pbe0_with_vibrations": 5.158}, "cations": {"Al": {"anions_around": 4.524, "median_bond_angstrom": 1.807}, "Ti": {"anions_around": 5.286, "median_bond_angstrom": 1.958}}, "largest_force_left_ev_angstrom": 0.037, "structure_from_learned_potential": {"lattice_angstrom": [[11.051, 0.0, 0.0], [0.0, 11.051, 0.0], [0.0, 0.0, 11.051]], "sites_fractional": [["Al", 0.0446, 0.125, 0.5038], ["O", 0.8908, 0.6209, 0.3409], ["Ti", 0.0313, 0.5837, 0.0306], ["O", 0.1271, 0.3881, 0.3145], ["Ti", 0.6671, 0.1646, 0.0522], ["Al", 0.0557, 0.0111, 0.2441], ["Al", 0.4243, 0.3245, 0.4216], ["O", 0.695, 0.0049, 0.8128], ["O", 0.7978, 0.7723, 0.8997], ["N", 0.7074, 0.5379, 0.1471], ["O", 0.0013, 0.0127, 0.9496], ["Ti", 0.6626, 0.1454, 0.5324], ["Ti", 0.3529, 0.2308, 0.9457], ["O", 0.5777, 0.4465, 0.6911], ["O", 0.0457, 0.7401, 0.9365], ["O", 0.1813, 0.1936, 0.879], ["O", 0.881, 0.7876, 0.5053], ["Ti", 0.4189, 0.1096, 0.22], ["O", 0.3135, 0.7961, 0.0787], ["Al", 0.5141, 0.8212, 0.6257], ["O", 0.91, 0.6683, 0.1236], ["O", 0.0776, 0.1744, 0.1495], ["Al", 0.4402, 0.85, 0.3238], ["Al", 0.9262, 0.7077, 0.8231], ["O", 0.6924, 0.9915, 0.0444], ["O", 0.2858, 0.0247, 0.5727], ["O", 0.3696, 0.3802, 0.8509], ["O", 0.8333, 0.3707, 0.3272], ["O", 0.3006, 0.6362, 0.4838], ["O", 0.1369, 0.8434, 0.5391], ["Ti", 0.128, 0.0894, 0.0096], ["Ti", 0.5411, 0.08, 0.7942], ["O", 0.1779, 0.6193, 0.7226], ["O", 0.3583, 0.7992, 0.669], ["O", 0.9024, 0.5598, 0.917], ["Al", 0.983, 0.8708, 0.59], ["Al", 0.0681, 0.8867, 0.8791], ["O", 0.9412, 0.0093, 0.5313], ["Ti", 0.242, 0.0735, 0.7368], ["O", 0.8012, 0.5065, 0.5266], ["N", 0.7637, 0.8574, 0.2846], ["O", 0.1512, 0.9533, 0.1251], ["Ti", 0.2385, 0.7242, 0.6094], ["Al", 0.6629, 0.4345, 0.5564], ["O", 0.5236, 0.1845, 0.9421], ["O", 0.9729, 0.3626, 0.637], ["Al", 0.856, 0.2055, 0.296], ["Al", 0.6572, 0.8893, 0.1637], ["Ti", 0.8077, 0.9685, 0.4056], ["Ti", 0.6609, 0.875, 0.8954], ["O", 0.0625, 0.5593, 0.4968], ["Al", 0.8959, 0.7607, 0.2595], ["N", 0.2221, 0.953, 0.8648], ["O", 0.9116, 0.0527, 0.2845], ["Ti", 0.3445, 0.932, 0.9886], ["Ti", 0.1906, 0.7849, 0.1927], ["Al", 0.8805, 0.3567, 0.4967], ["O", 0.2543, 0.3531, 0.0834], ["Al", 0.1172, 0.3301, 0.1655], ["O", 0.7424, 0.2944, 0.5514], ["O", 0.4888, 0.8703, 0.4737], ["O", 0.5083, 0.1676, 0.4744], ["O", 0.3996, 0.5986, 0.8049], ["O", 0.3482, 0.4657, 0.3633], ["N", 0.3306, 0.0953, 0.0624], ["O", 0.3668, 0.011, 0.3601], ["O", 0.104, 0.1553, 0.6556], ["O", 0.2754, 0.8202, 0.3307], ["N", 0.177, 0.6076, 0.2011], ["O", 0.9315, 0.6222, 0.684], ["O", 0.1494, 0.4098, 0.7623], ["O", 0.129, 0.0534, 0.3834], ["O", 0.5091, 0.9311, 0.2062], ["O", 0.5986, 0.7738, 0.7574], ["Ti", 0.8517, 0.5016, 0.2247], ["O", 0.9866, 0.8466, 0.7459], ["O", 0.7215, 0.3, 0.9544], ["Ti", 0.1891, 0.5277, 0.3575], ["Ti", 0.4545, 0.3173, 0.7134], ["O", 0.504, 0.9865, 0.6589], ["O", 0.5341, 0.6507, 0.5733], ["O", 0.5517, 0.4371, 0.44], ["Ti", 0.4599, 0.588, 0.4353], ["O", 0.4907, 0.9335, 0.9091], ["O", 0.6454, 0.5733, 0.8964], ["O", 0.6315, 0.7526, 0.073], ["O", 0.5007, 0.6875, 0.3022], ["O", 0.1931, 0.5496, 0.9669], ["O", 0.374, 0.3367, 0.5782], ["O", 0.8217, 0.2133, 0.1317], ["Al", 0.2878, 0.5137, 0.0952], ["Al", 0.8975, 0.6314, 0.5035], ["O", 0.9605, 0.2642, 0.8823], ["O", 0.5906, 0.2073, 0.6967], ["Ti", 0.8719, 0.318, 0.0026], ["N", 0.9798, 0.429, 0.1088], ["Al", 0.5572, 0.6241, 0.1557], ["O", 0.3701, 0.2398, 0.2972], ["Al", 0.2289, 0.9454, 0.4383], ["Al", 0.0624, 0.2747, 0.7611], ["Ti", 0.7541, 0.626, 0.0031], ["Al", 0.4373, 0.0259, 0.5125], ["N", 0.3764, 0.1602, 0.7768], ["O", 0.0355, 0.8388, 0.2686], ["O", 0.7353, 0.1326, 0.3783], ["O", 0.4362, 0.5493, 0.0996], ["Al", 0.2628, 0.5115, 0.8263], ["O", 0.9631, 0.2362, 0.431], ["O", 0.5697, 0.1746, 0.178], ["Ti", 0.5493, 0.6038, 0.7631], ["Ti", 0.052, 0.5108, 0.6575], ["O", 0.7032, 0.9883, 0.5394]]}, "structure_after_r2scan": {"lattice_angstrom": [[11.181, 0.194, 0.027], [0.194, 11.168, -0.152], [0.027, -0.152, 10.849]], "sites_fractional": [["Al", 0.0406, 0.1225, 0.5066], ["O", 0.8917, 0.6168, 0.3413], ["Ti", 0.0273, 0.5858, 0.0222], ["O", 0.1248, 0.3937, 0.3123], ["Ti", 0.6649, 0.1594, 0.057], ["Al", 0.0524, 0.9849, 0.257], ["Al", 0.4249, 0.3225, 0.4237], ["O", 0.6924, 0.0009, 0.8107], ["O", 0.7959, 0.7737, 0.8989], ["N", 0.7104, 0.5384, 0.1418], ["O", 0.0041, 0.0179, 0.9515], ["Ti", 0.6632, 0.1536, 0.5319], ["Ti", 0.3462, 0.2329, 0.9516], ["O", 0.5743, 0.4446, 0.6917], ["O", 0.046, 0.7475, 0.9396], ["O", 0.1819, 0.1963, 0.8838], ["O", 0.8881, 0.7906, 0.4983], ["Ti", 0.4178, 0.1063, 0.2231], ["O", 0.3129, 0.7964, 0.0737], ["Al", 0.5093, 0.8194, 0.6276], ["O", 0.9063, 0.667, 0.1218], ["O", 0.0616, 0.1996, 0.1294], ["Al", 0.4416, 0.8464, 0.3222], ["Al", 0.9285, 0.7181, 0.8222], ["O", 0.6891, 0.9865, 0.0459], ["O", 0.2906, 0.0233, 0.5778], ["O", 0.3673, 0.3815, 0.8558], ["O", 0.8374, 0.3697, 0.3227], ["O", 0.3017, 0.6378, 0.4826], ["O", 0.1407, 0.8469, 0.5403], ["Ti", 0.1271, 0.0913, 0.0169], ["Ti", 0.5392, 0.0824, 0.7973], ["O", 0.1778, 0.619, 0.7231], ["O", 0.3572, 0.797, 0.6708], ["O", 0.9102, 0.5712, 0.9039], ["Al", 0.9863, 0.8726, 0.5873], ["Al", 0.0713, 0.8898, 0.8804], ["O", 0.9394, 0.011, 0.5351], ["Ti", 0.243, 0.0781, 0.7412], ["O", 0.7968, 0.5114, 0.5268], ["N", 0.7651, 0.8585, 0.2853], ["O", 0.1505, 0.9587, 0.1329], ["Ti", 0.2377, 0.7251, 0.6125], ["Al", 0.6613, 0.4398, 0.5551], ["O", 0.5219, 0.186, 0.9477], ["O", 0.9755, 0.3711, 0.6329], ["Al", 0.8602, 0.2013, 0.297], ["Al", 0.6563, 0.8856, 0.1639], ["Ti", 0.8072, 0.9716, 0.4063], ["Ti", 0.6585, 0.8755, 0.8925], ["O", 0.0657, 0.5636, 0.4967], ["Al", 0.896, 0.7554, 0.2646], ["N", 0.223, 0.9543, 0.8642], ["O", 0.9148, 0.047, 0.2844], ["Ti", 0.3444, 0.933, 0.9868], ["Ti", 0.1969, 0.7792, 0.1902], ["Al", 0.8787, 0.3597, 0.4956], ["O", 0.2568, 0.3566, 0.0831], ["Al", 0.1146, 0.3433, 0.1578], ["O", 0.7429, 0.3004, 0.5524], ["O", 0.4922, 0.8675, 0.4735], ["O", 0.5079, 0.1666, 0.4753], ["O", 0.397, 0.5956, 0.8056], ["O", 0.3492, 0.4619, 0.364], ["N", 0.3277, 0.0958, 0.0639], ["O", 0.3681, 0.0102, 0.3628], ["O", 0.1053, 0.158, 0.6549], ["O", 0.2797, 0.8211, 0.3302], ["N", 0.1868, 0.608, 0.2061], ["O", 0.9317, 0.6322, 0.678], ["O", 0.1492, 0.4119, 0.7609], ["O", 0.1274, 0.045, 0.3878], ["O", 0.5075, 0.926, 0.2045], ["O", 0.5946, 0.77, 0.7571], ["Ti", 0.8525, 0.4996, 0.2207], ["O", 0.9894, 0.8503, 0.7459], ["O", 0.7281, 0.2889, 0.96], ["Ti", 0.1907, 0.5276, 0.3599], ["Ti", 0.455, 0.3185, 0.7179], ["O", 0.5025, 0.9832, 0.6628], ["O", 0.5322, 0.6439, 0.5715], ["O", 0.5505, 0.4317, 0.4378], ["Ti", 0.4581, 0.5835, 0.4304], ["O", 0.4898, 0.9367, 0.9104], ["O", 0.6494, 0.5739, 0.8912], ["O", 0.631, 0.7488, 0.0727], ["O", 0.5001, 0.6836, 0.2994], ["O", 0.1926, 0.5513, 0.9683], ["O", 0.3733, 0.34, 0.5823], ["O", 0.8162, 0.1983, 0.137], ["Al", 0.2922, 0.5142, 0.0931], ["Al", 0.8937, 0.6337, 0.5063], ["O", 0.9566, 0.2651, 0.8709], ["O", 0.59, 0.2059, 0.6996], ["Ti", 0.8778, 0.2961, 0.009], ["N", 0.9753, 0.4329, 0.0976], ["Al", 0.5581, 0.6207, 0.1486], ["O", 0.3646, 0.2366, 0.3014], ["Al", 0.2355, 0.9455, 0.4429], ["Al", 0.0624, 0.2819, 0.7567], ["Ti", 0.757, 0.6266, 0.9976], ["Al", 0.442, 0.0257, 0.5149], ["N", 0.3763, 0.1617, 0.7797], ["O", 0.037, 0.8251, 0.2674], ["O", 0.7383, 0.1345, 0.3769], ["O", 0.4386, 0.5469, 0.0938], ["Al", 0.2622, 0.5117, 0.8243], ["O", 0.9602, 0.2326, 0.4325], ["O", 0.5672, 0.1675, 0.186], ["Ti", 0.5453, 0.6025, 0.7622], ["Ti", 0.0529, 0.5152, 0.6574], ["O", 0.7013, 0.997, 0.5402]]}, "run_times": ["r²SCAN and HSE06 on the channel in our DFT code, 2 runs (3 to 12 atoms): 8 to 30 s each on 16 vCPUs (AMD EPYC, Intel Xeon).", "melt, quench and vibrations of the glass with PET-MAD, 6 runs (112 atoms): 2,227 to 2,305 s each on 4 vCPUs (AMD EPYC).", "r²SCAN relaxation of the glass in our DFT code, 6 runs (112 atoms): 220 to 938 s each on 16 vCPUs (AMD EPYC).", "levels of the glass in our DFT code, once with HSE06 and twice with dielectric-dependent PBE0, 6 runs (112 atoms): 280 to 652 s each on 16 vCPUs (AMD EPYC).", "melt and quench of the film with PET-MAD, 16 runs (140 atoms): 2,239 to 4,542 s each on 4 vCPUs (AMD EPYC).", "relaxation of the sheet on the film with PET-MAD and D3, 16 runs (176 atoms): 409 to 1,082 s each on 4 vCPUs (AMD EPYC).", "r²SCAN+rVV10 relaxation of the stack in our DFT code, 16 runs (176 atoms): 71 to 265 s each on 16 vCPUs (AMD EPYC, Intel Xeon)."]}